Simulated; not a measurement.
{"step": "SiH4* → SiH3* + H*", "covered_by": "PF3*, 5 in the cell, or 4.0 a nm²", "face": "tetragonal MoSi₂(112)", "about": "Part of a network of reactions for the thermal atomic layer deposition of MoSi2 on itself. The slab was cut from the crystal at rev-vdW-DF2's lattice (a = 3.215, c = 7.867 Å), and is 8.3 Å thick, with its lowest 57% of atoms held and Si outermost. In rev-vdW-DF2 it had the lowest surface energy of 19 endings of 9 low-index faces that aren't polar, each in its smallest cell, at chemical potentials midway between those of the film's equilibria with its two neighbouring solids. In rev-vdW-DF2's tests of this slab with Cl, CO and an adatom, a finer k-mesh than the energies' moved an energy of adsorption by up to 0.02 eV (1.8%), a wider cell (where the site was the same) by 0.03 eV (2.3%), and more held layers by 0.09 eV (7.4%), where the percentages are of those energies' mean size. Its outer atoms shift off their symmetric places, in patterns that lie within 0.02 eV a cell of one another. The film is taken to be this form of the crystal, though it may grow in another, or be amorphous.", "method": "Plane-wave PAW DFT in our DFT code. rev-vdW-DF2 made the structures and vibrations, from starts that learned potentials proposed, and r²SCAN+rVV10, optB88-vdW and RPBE are single points on those structures. optB88-vdW is close kin to rev-vdW-DF2, so their agreement shows little. RPBE has no dispersion, so it binds large fragments too weakly, to the slab and to each other. A star marks what is adsorbed. Energies are electronic, with no zero-point energy unless they say so. PET-MAD ran with D3 dispersion. The slab is Mo24Si60, with its lowest 48 atoms held, in a cell of 1.24 nm² by 25 Å, with a dipole correction. Its k-mesh is 2×2 shifted for structures and 3×3 for energies, which are extrapolated from a Gaussian smearing of 0.2 eV. Each energy had a search for lower electronic states. rev-vdW-DF2's also tested for a magnet, and the other methods have spin only where it found one. In a bond or a structure the slab's atoms are marked (s) and the layer's (l), and z is from the slab's highest atom under the layer alone. Atoms count as bonded within 1.22 times the sum of their covalent radii plus 0.1 Å, and hollows of different stacking aren't told apart. Wavenumbers are with the slab held still, so by the reduced mass the stretch of a bond to one of its atoms is too low, by up to about half where that atom is much the lighter. The layer is held still too, so the stretch of a heavy atom's bond to one of its light atoms can be several times too low. The layer's copies are spectators, and whatever the equation names is added to them. Every structure has that same count, which stay whole on the slab but are arranged anew, and its energy is taken against the layer alone, as its own search arranged it, which needn't be the lowest way. What is added can squeeze the spectators into the rest of a small cell, which can cost more than on a wide face at this coverage. Only a metal atom that is added, bare or in a complex, may bond to spectators, and not if one of its ligands is their like. Any other bond to one counts as another species, and so as another step. Whether such a layer would form, or last at a process's temperature, isn't tested here. Each reactant and product is at its lowest found, in a cell of its own with the whole layer. But SiH4* was sought by landing the free molecule, so a lower form may lie behind a barrier. A path may pass through such a form, and the values still count from the given one.", "the_layer_alone_in_rev-vdW-DF2": {"copies_by_their_bonds": {"P to 1 Si": 3, "P to 1 Mo and 1 Si": 2}}, "search": "The learned potential PET-MAD began 18 scans and 40 guesses with the bonds half made, tried tops in 112 further arrangements of the spectators, and refined the lowest. DFT tried 3 of its lowest paths, and a lower one may exist. Moves between sites, of the spectators too, are taken to be faster than the step.", "known_errors": ["Against 15 barriers of small molecules on Ru, Rh, Ir and NiAl, derived from measurements (three are those of functionals that match molecular beams, one of them RPBE), the mean absolute error was 0.41 eV (46% of the mean size) in rev-vdW-DF2, 0.50 (55%) in r²SCAN+rVV10, 0.35 (39%) in optB88-vdW and 0.16 (18%) in RPBE. On average rev-vdW-DF2 put the 7 from the gas 0.56 eV (77%) too low, the 5 splittings on the surface 0.29 eV (31%) too low and the 3 recombinations 0.28 eV (22%) too high. In rev-vdW-DF2, 29 differences between them of over 0.2 eV (0.87 on average) were 58% off, and 86% had the right sign. So rev-vdW-DF2 missed our pass mark (0.2 eV and 25%, with differences under 50% off and 85% right in sign). RPBE met it. Trends between faces are barely tested. No measured case had a halogen, a precursor or a large ligand, or was on Mo or a silicide.", "That check is of clean faces. Among spectators only two values were checked, water's binding among O on Ru and CO's barrier to burning among O on Rh (with 0.44 of a layer, against the measured 0.5), and the mean absolute error was 0.18 eV (20% of the mean size) in rev-vdW-DF2, 0.33 (37%) in r²SCAN+rVV10, 0.18 (21%) in optB88-vdW and 0.27 (30%) in RPBE. These are too few for a pass.", "A lower arrangement may exist. A fragment that is no step's reactant has seldom had such a start.", "Of 161 random states and tops on covered faces, a search twice as long from another seed found one lower by over 0.1 eV for 29 (18%), by 1.12 eV at most, and only a higher one for 25. It found one for 1 of the 2 that had none.", "In 14 random cases with no spin in the narrower cells, VASP's r²SCAN+rVV10 gave the saddles' heights over their two ends within 0.008 eV of this program's on average (1.0% of their mean size), and 0.04 eV at worst."], "outcome": "The top is a saddle that was converged on DFT's forces, with a negative curvature along its mode. DFT relaxations from its two sides gave the structures before and after it. Those could stop at 0.05 eV/Å, so either may be a shelf and no true minimum.", "top_above_the_reactants_eV": {"covered": {"r²SCAN+rVV10": 0.75, "optB88-vdW": 0.98, "RPBE": 1.04}, "clean": {"rev-vdW-DF2": 0.46, "r²SCAN+rVV10": 0.39, "optB88-vdW": 0.55, "RPBE": 0.6}}, "top_above_the_free_molecule_eV": {"covered": {"r²SCAN+rVV10": 0.4, "optB88-vdW": 0.56, "RPBE": 1.14, "signs": "agree"}, "clean": {"rev-vdW-DF2": 0.23, "r²SCAN+rVV10": 0.16, "RPBE": 0.7}}, "top_above_the_products_eV": {"covered": {"rev-vdW-DF2": 2.04, "r²SCAN+rVV10": 2.19, "optB88-vdW": 2.14, "RPBE": 2.11, "range": "0.15 eV, 7% of their mean size (0.15 eV without RPBE)"}, "clean": {"rev-vdW-DF2": 1.54, "r²SCAN+rVV10": 1.64, "optB88-vdW": 1.62, "RPBE": 1.69}}, "reaction_energy_eV": {"covered": {"r²SCAN+rVV10": -1.44, "optB88-vdW": -1.16, "RPBE": -1.07, "signs": "agree"}, "clean": {"rev-vdW-DF2": -1.08, "r²SCAN+rVV10": -1.25, "optB88-vdW": -1.06, "RPBE": -1.09}}, "rise_of_the_top_from_the_clean_face_eV": {"r²SCAN+rVV10": 0.23, "optB88-vdW": 0.29, "RPBE": 0.44, "signs": "agree"}, "rates": {"about": "By transition-state theory, at kT/h over the highest in free energy of the top and the two sides, with no tunnelling, diffusion or count of equivalent paths. Where two fragments meet, a constant is per site, and is to be multiplied by both coverages. The adsorbate's atoms vibrate harmonically on a rigid slab, with imaginary modes and those under 50 cm⁻¹ raised to that, which understates the entropy of what is loosely bound. They leave out the layer's own vibrations and the entropy of its arrangements.", "°C": [200, 300, 400], "forward": {"rev-vdW-DF2_zero_point_change_to_the_top_eV": -0.04, "rev-vdW-DF2_prefactor_over_the_top_at_300_°C_per_s": "6.5e+11", "log10_rate_constant_per_s": {"rev-vdW-DF2": [3.2, 4.7, 5.8], "r²SCAN+rVV10": [4.3, 5.6, 6.5], "optB88-vdW": [1.8, 3.6, 4.8], "RPBE": [1.2, 3.0, 4.3], "range": [3.1, 2.6, 2.2], "range_without_RPBE": [2.5, 2.0, 1.7]}}, "backward": {"rev-vdW-DF2_zero_point_change_to_the_top_eV": -0.06, "rev-vdW-DF2_prefactor_over_the_top_at_300_°C_per_s": "9.9e+12", "log10_rate_constant_per_s": {"rev-vdW-DF2": [-8.2, -4.5, -1.9], "r²SCAN+rVV10": [-9.8, -5.8, -3.0], "optB88-vdW": [-9.3, -5.4, -2.6], "RPBE": [-9.0, -5.1, -2.4], "range": [1.6, 1.3, 1.1], "range_without_RPBE": [1.6, 1.3, 1.1]}}, "from_the_gas": {"about": "Of an ideal gas that is trapped at every collision, and then either leaves or takes this step, on 15 sites a nm². It assumes a free way to where the path begins, which may be a ready hole in the layer, so the real chance may be orders of magnitude lower.", "collisions_per_site_and_s_at_10_Pa": [14000.0, 13000.0, 12000.0], "log10_chance_per_collision_if_the_way_in_is_free": {"rev-vdW-DF2": [-7.8, -6.8, -6.0], "r²SCAN+rVV10": [-6.5, -5.7, -5.1], "optB88-vdW": [-8.3, -7.2, -6.4], "RPBE": [-14.5, -12.3, -10.7], "range": [8.0, 6.6, 5.6], "range_without_RPBE": [1.8, 1.5, 1.3]}}}, "in_rev-vdW-DF2": {"apart": {"SiH4*": "no bond to the slab", "H*": "H to 1 Si", "SiH3*": "Si to 1 Si"}, "along_the_path": {"before": {"eV_against_the_top_on_the_structures_mesh": -0.59, "parting_Si1–H5_Å": 1.5, "bonded": "it lies clear of the slab"}, "top": {"eV_against_the_top_on_the_structures_mesh": 0.0, "parting_Si1–H5_Å": 1.72, "bonded": "Si to 1 Si; H to 1 Si"}, "after": {"eV_against_the_top_on_the_structures_mesh": -0.73, "parting_Si1–H5_Å": 3.17, "bonded": "Si to 1 Si; H to 1 Si"}}, "at_the_top": {"bonds_to_the_slab_Å": {"Si1–Si(s)": [2.53], "H5–Si(s)": [1.71]}, "own_bonds_Å": {"Si1–H2": 1.5, "Si1–H3": 1.49, "Si1–H4": 1.49, "Si1–H5": 1.72}, "bader_charge_e": -0.13, "bader_charges_e": {"Si1": 2.38, "H2": -0.61, "H3": -0.62, "H4": -0.62, "H5": -0.66}, "work_function_eV": {"the_layer_alone": 4.82, "with_it": 4.52}, "wavenumbers_cm-1": "306i 65 104 141 318 402 689 781 846 878 915 1243 2090 2195 2214", "to_the_nearest_spectators_Å": ["H3–F(l) 2.49", "H2–F(l) 2.80", "Si1–F(l) 3.45"], "structure_Å": "Si1 0.00 0.00 2.41; H2 -0.89 1.21 2.36; H3 -0.76 -1.15 2.95; H4 1.22 0.31 3.19; H5 0.82 -0.96 1.24; Si(s) 0.30 -0.03 -0.10; F(l) -2.25 -3.13 3.18; F(l) -1.55 3.90 2.02; F(l) 3.26 -1.00 1.86"}}, "doubts": ["Some of these results are doubtful; see the notes after them."], "notes_on_the_results": {"doubts": ["SiH4*, with the layer, moves an atom of the slab by about 1.21 Å, so it doesn't simply lie on the face as that was cut.", "In rev-vdW-DF2 2 of 6 starts of SiH4* didn't stay as they were. The lowest of those bonded to a spectator, or changed or pushed off one, 0.48 eV above the given state.", "H*, with the layer, moves an atom of the slab by about 0.87 Å, so it doesn't simply lie on the face as that was cut.", "In rev-vdW-DF2 1 of 3 starts of H* didn't stay as they were. The lowest of those moved an atom of the surface by 2.1 Å, 0.18 eV below the given state, which may be short-lived.", "SiH3*, with the layer, moves an atom of the slab by about 1.31 Å, so it doesn't simply lie on the face as that was cut.", "In rev-vdW-DF2 2 of 5 starts of SiH3* didn't stay as they were. The lowest of those bonded to a spectator, or changed or pushed off one, 0.05 eV below the given state, which may be short-lived.", "The top, with the layer, moves an atom of the slab by about 1.31 Å, so it doesn't simply lie on the face as that was cut."]}, "run_times": ["a search for a fragment's layers with the learned potential PET-MAD (112 atoms): 2,084 s on 16 vCPUs (AMD EPYC).", "anneals by molecular dynamics, and relaxations with a learned potential, and not DFT (104 atoms): 115 s on one shared H100.", "relaxations with a learned potential, and not DFT (104 atoms): 2 s on one shared H100.", "rev-vdW-DF2 relaxation of a slab in our DFT code, 5 runs (104 atoms): 172 to 426 s each on 16 vCPUs (AMD EPYC, Intel Xeon).", "rev-vdW-DF2 single point on a slab in our DFT code, with a search for lower electronic states, 5 runs (104 to 109 atoms): 20 to 592 s each on 16 vCPUs (AMD EPYC, Intel Xeon).", "a search for a fragment's poses with the learned potential PET-MAD (89 atoms): 135 s on 16 vCPUs (AMD EPYC).", "a search for a step's saddles with the learned potential PET-MAD, 2 runs (89 to 109 atoms): 824 to 1,947 s each on 16 vCPUs (AMD EPYC).", "a search for a fragment's poses among spectators with the learned potential PET-MAD (109 atoms): 397 s on 16 vCPUs (AMD EPYC).", "rev-vdW-DF2 search for a saddle and its ends in our DFT code, with the learned potential PET-MAD choosing the steps (109 atoms): 1,693 s on 16 vCPUs (AMD EPYC).", "r²SCAN+rVV10 single point on a slab in our DFT code, with a search for lower electronic states, 3 runs (104 to 109 atoms): 117 to 243 s each on 16 vCPUs (AMD EPYC, Intel Xeon).", "optB88-vdW single point on a slab in our DFT code, with a search for lower electronic states, 3 runs (104 to 109 atoms): 40 to 69 s each on 16 vCPUs (AMD EPYC).", "RPBE single point on a slab in our DFT code, with a search for lower electronic states, 3 runs (104 to 109 atoms): 30 to 51 s each on 16 vCPUs (AMD EPYC, Intel Xeon).", "rev-vdW-DF2 force constants of an adsorbate by finite differences in our DFT code (109 atoms): 442 s on 16 vCPUs (AMD EPYC)."]}